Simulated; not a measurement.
{"formula": "TaCu3Zn2", "space_group": "P4/mmm", "property": "optical response and colour of a metal", "method": {"name": "r²SCAN", "program": "dft", "known_error": "In our tests on 21 metals, its reflectance near 633 nm missed the measured one by 4 percentage points in the median, but by 19 to 28 in copper, TiN and AuAl₂, and in an earlier test by 38 in VN."}, "notes": ["The spectrum is that of independent particles, without local fields or spin–orbit coupling. The free electrons' damping isn't calculated, but taken as 0.1 eV. The transitions between bands are smeared by 0.1 eV, and their lifetimes, which would smooth peaks and dips, are left out.", "A reflectance is a flat surface's at normal incidence, and the colour is that of its mirror reflection in daylight. They and ε are means over polarisations. The film is free-standing and has that mean ε, and the sunlight is AM1.5G. The sphere is far smaller than the wavelength, and a value for a range is a mean over photon energy. The dip is the lowest clear local minimum from 390 to 750 nm, and its place is only rough.", "r²SCAN puts the filled d bands of Cu too high, so any transitions from them begin too low, in a true metal by some tenths of an eV.", "The lowest plasmon is taken as the first energy at which ε₁ rises through zero with an ε₂ under 2, or under 5 if that zero is sharp. The strongest peak of energy loss can lie far higher. Over 8 eV ε₁ often grazes zero, so the plasmon can be many eV wide, and another zero could have counted. Its energy hasn't been tested against measurement."], "values": {"unscreened_plasma_energy_of_free_electrons_eV": 6.61, "least_unscreened_plasma_energy_over_polarisations_eV": 4.75, "polarisation_of_plasmon_and_onset": "across c", "lowest_plasmon_eV": 14.69, "interband_onset_eV": null, "reflectance_percent": {"450 nm": 35, "550 nm": 54, "633 nm": 76, "650 nm": 78}, "permittivity_at_633_nm": {"ε1": -11, "ε2": 6.5}, "dip_in_reflectance": {"wavelength_nm": 500, "reflectance_percent": 31}, "interband_ε2": {"0.5 eV": 131, "0.75 eV": 77, "1 eV": 31, "1.25 eV": 17, "1.5 eV": 11, "2 eV": 5.6, "3 eV": 13, "5 eV": 8.3}, "plasmonic_quality_−ε1/ε2_at_633_nm": 1.7, "colour_CIELAB": {"L*": 79, "a*": 16, "b*": 22, "C*": 27}, "sunlight_absorbed_by_an_opaque_piece_percent": 28, "daylight_through_a_10_nm_film_percent": 54, "width_of_hyperbolic_range_eV": 0.0, "absorption_of_a_small_sphere_in_water_um2_per_um3": {"400 to 700 nm": 23, "700 to 1350 nm": 2.4}, "mean_interband_ε2_from_800_to_2500_nm": 46}, "structure": {"cell": {"a": 2.821, "c": 9.969}, "sites": [["Ta", "1a", 0, 0, 0], ["Cu", "1d", 0.5, 0.5, 0.5], ["Cu", "2h", 0.5, 0.5, 0.187], ["Zn", "2g", 0, 0, 0.3419]], "relaxed_in": "r²SCAN", "starting_structure": "a calculated one from the Alexandria database"}, "ground_state": {"method": "r²SCAN", "program": "dft", "energy_above_hull_meV_per_atom": 53, "magnetic_order": "none"}, "notes_on_the_results": {"notes": ["The free electrons' plasma energy is 6.61 eV (7.4 across c and 4.8 along c). The plasmon is given for light polarised across c, where the crystal conducts best. That polarisation's ε₁ first rises through zero at 2.45 eV, but with an ε₂ of 5.7 that is too damped to count as a plasmon. The lowest zero that is sharp, or has little loss, is the plasmon at 14.69 eV.", "Up to 8 eV, the mean ε₂ of the transitions between bands has local peaks of 140 at 0.4 eV and 17 at 3.3 eV. For light polarised across c, the ε₂ of the transitions between bands is already over 1 at 0.3 eV, the lowest energy that is looked at, so no onset is given. A clear window, in which it stays under 1 just above the plasmon, is looked for only where the plasmon lies under 5 eV.", "At 633 nm, depending on the polarisation, it reflects 78% across c and 72% along c, a contrast of 7 points by the unrounded values.", "Between 0.5 and 5 eV, a small sphere of it in water absorbs with its most prominent peak at 2.28 eV, where its cross-section for each volume is 48 μm² per μm³ and ε is −3.9 + 4.9i for the polarisation that absorbs most. By 5 eV that cross-section has risen further, to 65. The sphere's plasmon needs ε₁ near −3.5 and a small ε₂.", "From 3.28 eV to 3.44 eV, ε₁ is negative for one polarisation and positive for another, and that is the widest of several such stretches. But to count as hyperbolic it has to be larger in size than ε₂ in both, and no such range is 0.05 eV wide. Within that stretch it comes nearest at 3.36 eV, where ε is −1.8 + 16i across c and 2.3 + 19i along c."]}, "run_times": {"this_property": ["r²SCAN single point with independent-particle optics (6 atoms, 726 k-points, 363-point k-mesh for the optics, 80 bands, k·p interpolation between the k-points): 54 s on 4 vCPUs (AMD EPYC)."]}}